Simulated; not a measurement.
{"material": "amorphous SiO₂/largely crystalline HfO₂ with an oxide layer of 75% Ag and 25% B", "family": "dipole layers between amorphous silica and largely crystalline hafnia", "design": {"dopant": "B", "codopant": "Ag", "share": 75}, "added_cations_1e14_per_cm2": {"Ag": 5.44, "B": 1.81}, "method": "Learned potentials made this structure. NEP89 quenched the two films, and PET-MAD relaxed them, and then, with every mass set to 25 u, melted the middle of the stack at 5000 K, held it at 3200 K for 4.5 ps, cooled it to 1400 K in 9 ps and then to 100 K, and relaxed it. r²SCAN at 500 eV (PAW, Γ point, dipole correction) then relaxed it for up to 12 steps, towards 0.12 eV/Å. Atoms tagged 0 stayed where the potentials put them, and those tagged 2 moved as one body. The undoped stacks' and crystalline oxides' values were calculated beforehand in the DFT code, with the same PAW files. A threshold shift is the vacuum step of a blank, which is the same stack with a layer of HfO₂, less this stack's.", "check_against_measurements": "This method missed its check: for six elements, differences between mean shifts were 0.32 V off, where 0.25 was allowed and predicting no change gives 0.44. That supports a large change's direction, and not its size. The other quantities are unchecked. No measured shift was compared for Ag. No measured shift was compared for B.", "limits": "There is no silicon channel, gate metal or fixed charge, and the layer was put at the interface by hand. The potentials have no explicit long-range electrostatics. PET-MAD's energies favour large dipoles more than r²SCAN's do, so it probably exaggerates differences between layers. The slab's free faces can set its gap. The melt's height is fixed by an assumed volume for each oxide, which the added thickness mostly repeats.", "note": "This is one small glass. Its step scatters from glass to glass by 0.6 to 1.2 V, depending on the layer, so only the mean of many is a prediction. A state's shares are as the DFT code divides it among the atoms, and another division would give other shares.", "zero_of_the_shifts": "The blank only adds HfO₂ to HfO₂, which should shift nothing, yet its vacuum step lies 0.26 ± 0.05 V from that of the stack with no layer, for an unknown cause. So the zero of these shifts is unsure by about that much, and those from the blank were mostly more negative than the measured ones.", "threshold_shift_of_all_cells_V": {"mean": -0.777, "standard_error": 0.094, "cells": 124, "mean_from_the_stack_with_no_layer": -0.51}, "r2SCAN": {"vacuum_step_hafnia_less_silica_eV": -0.716, "slab_gap_eV": 2.456, "highest_filled_state_shares": {"Si": 0.01, "O": 0.54, "Hf": 0.03, "Ag": 0.42, "B": 0.0}, "lowest_empty_state_shares": {"Si": 0.02, "O": 0.39, "Hf": 0.05, "Ag": 0.54, "B": 0.01}, "threshold_shift_V": -0.9, "largest_force_left_eV_per_angstrom": 0.079, "dopants": {"Ag": {"effective_coordination_number": 2.95, "oxygen_bond_angstrom": 2.282, "share_of_its_oxygens_on_Si": 0.27, "share_of_its_oxygens_on_Hf": 0.8}, "B": {"effective_coordination_number": 2.98, "oxygen_bond_angstrom": 1.373, "share_of_its_oxygens_on_Si": 0.0, "share_of_its_oxygens_on_Hf": 1.0}}, "Si_O_Si_bridges": 46, "oxygens_on_one_Si": 4, "O_O_bonds": 0}, "structure_from_the_learned_potentials": {"cell_angstrom": [10.5, 10.5, 29.0], "elements": "Si O Si O O O O O O Si O O O O Si Si O Si O Si O O O O Si O Si Si O O Si O O Si Si Si O O O Si O Si O O O Si Si Si Si O O O O O O O O O O O Si Si O O Si O O Si O O O O Hf O O O O O O O O O O O Hf Hf Hf O Hf O O O O O Hf Hf O O Hf O Hf O O O Hf O O O O Hf Hf O O Hf O O O O Hf Hf O O Hf Hf O O Hf O O Hf O O O Hf Hf O O O Hf O Hf O Hf O O O Ag Ag O O Ag O Ag Ag B O Ag B", "tags": "11101010110010101110000110000110000010011010110111100110111000100001110011112122211211121222111221212222121122212221211121121112211112211221222211111111111111", "positions_angstrom": [[4.253, 10.05, 11.538], [10.28, 1.187, 10.591], [1.287, 6.679, 13.826], [9.895, 1.526, 6.424], [6.262, 2.794, 12.556], [2.95, 8.216, 5.702], [1.287, 8.036, 14.799], [3.954, 6.67, 9.127], [8.972, 2.732, 12.451], [9.929, 1.45, 12.175], [7.539, 0.433, 5.656], [5.524, 9.154, 5.627], [1.211, 7.203, 12.24], [8.316, 4.594, 8.068], [6.78, 8.826, 11.03], [4.426, 3.384, 8.95], [3.58, 2.472, 12.842], [7.221, 4.502, 9.223], [2.112, 2.105, 10.727], [0.412, 2.685, 6.967], [1.203, 8.597, 7.614], [1.874, 0.763, 8.592], [1.94, 2.366, 6.551], [7.303, 5.911, 10.0], [8.119, 6.214, 11.36], [10.326, 4.081, 6.402], [7.068, 9.426, 6.097], [8.041, 10.284, 8.697], [0.317, 2.795, 8.596], [5.959, 8.107, 9.849], [2.343, 1.558, 12.248], [9.375, 7.399, 7.648], [2.1, 6.208, 7.196], [9.219, 7.242, 6.03], [4.06, 9.236, 6.357], [2.875, 1.327, 7.402], [0.894, 1.703, 12.966], [3.12, 4.274, 8.622], [8.546, 5.795, 5.705], [7.628, 3.487, 11.963], [5.633, 9.337, 12.105], [1.636, 7.568, 6.424], [7.749, 7.749, 11.773], [5.764, 4.244, 8.597], [7.571, 3.365, 10.342], [4.876, 2.442, 11.798], [8.265, 1.59, 6.533], [4.457, 8.175, 9.31], [0.551, 6.825, 10.807], [4.563, 3.401, 10.566], [7.62, 10.01, 10.25], [0.289, 7.352, 5.497], [3.415, 0.221, 6.358], [9.699, 5.995, 11.118], [3.642, 9.081, 10.399], [9.588, 9.929, 8.361], [8.698, 6.765, 17.001], [4.886, 0.979, 11.094], [9.221, 0.16, 12.787], [7.849, 1.303, 8.111], [10.303, 8.498, 8.411], [2.657, 5.803, 8.671], [1.526, 5.976, 9.831], [7.112, 9.356, 7.729], [8.732, 4.411, 6.524], [4.313, 8.902, 7.908], [8.168, 8.371, 5.496], [0.984, 1.702, 9.606], [2.92, 0.014, 12.392], [0.084, 8.142, 9.967], [4.19, 2.051, 8.047], [7.878, 3.098, 6.031], [2.765, 6.937, 19.304], [0.391, 3.66, 16.106], [2.908, 5.396, 17.946], [6.306, 6.437, 15.71], [0.736, 4.207, 23.503], [4.182, 0.677, 19.845], [4.238, 4.208, 23.503], [0.737, 9.456, 23.504], [9.489, 1.798, 21.494], [4.296, 5.728, 19.977], [9.615, 4.535, 18.286], [7.738, 9.455, 23.503], [9.522, 10.043, 18.907], [1.308, 4.27, 17.968], [5.923, 4.828, 19.097], [4.239, 9.456, 23.503], [0.914, 8.213, 16.87], [5.988, 9.773, 21.684], [5.986, 1.8, 21.494], [9.489, 9.773, 21.683], [9.337, 1.544, 18.273], [6.26, 1.195, 17.317], [9.662, 5.228, 15.87], [2.487, 8.306, 23.074], [4.234, 7.016, 23.441], [10.202, 9.89, 16.968], [9.489, 3.056, 23.076], [5.926, 6.922, 18.421], [4.238, 5.641, 21.973], [7.74, 4.207, 23.504], [7.74, 7.014, 23.444], [4.239, 1.766, 23.45], [9.466, 6.58, 19.047], [2.488, 4.525, 21.685], [7.781, 4.534, 15.492], [0.154, 8.264, 18.862], [9.489, 4.52, 21.681], [5.988, 3.056, 23.077], [9.489, 8.305, 23.075], [7.764, 5.742, 19.895], [0.738, 7.014, 23.448], [4.239, 0.394, 21.978], [2.482, 7.052, 21.49], [4.728, 3.192, 19.198], [0.739, 1.765, 23.449], [2.638, 8.165, 17.654], [5.927, 1.662, 19.327], [7.01, 7.814, 17.017], [2.49, 1.803, 21.495], [5.782, 9.475, 17.983], [9.331, 2.967, 19.571], [2.488, 3.058, 23.078], [0.794, 0.37, 19.795], [0.589, 6.224, 17.007], [2.354, 1.627, 19.384], [5.989, 4.524, 21.685], [5.989, 7.049, 21.492], [5.918, 8.448, 19.777], [6.072, 4.526, 17.117], [7.312, 3.198, 19.481], [7.637, 0.303, 19.893], [7.739, 0.391, 21.976], [0.738, 5.643, 21.974], [8.103, 8.402, 18.862], [2.592, 5.806, 14.084], [7.738, 1.764, 23.446], [0.74, 0.393, 21.977], [0.93, 3.149, 19.681], [7.74, 5.64, 21.974], [9.491, 7.049, 21.492], [5.988, 8.306, 23.074], [2.489, 9.777, 21.686], [7.668, 5.05, 12.413], [0.868, 5.891, 19.766], [2.328, 3.725, 14.856], [3.816, 6.028, 15.982], [2.276, 2.453, 17.626], [10.363, 5.94, 14.181], [0.139, 1.414, 16.134], [6.974, 9.72, 16.072], [0.086, 9.376, 13.718], [8.083, 0.058, 14.534], [6.31, 10.373, 17.094], [4.064, 8.403, 19.927], [7.945, 2.493, 16.493], [6.683, 5.153, 16.082]]}, "structure_after_r2SCAN": {"cell_angstrom": [10.5, 10.5, 29.0], "elements": "Si O Si O O O O O O Si O O O O Si Si O Si O Si O O O O Si O Si Si O O Si O O Si Si Si O O O Si O Si O O O Si Si Si Si O O O O O O O O O O O Si Si O O Si O O Si O O O O Hf O O O O O O O O O O O Hf Hf Hf O Hf O O O O O Hf Hf O O Hf O Hf O O O Hf O O O O Hf Hf O O Hf O O O O Hf Hf O O Hf Hf O O Hf O O Hf O O O Hf Hf O O O Hf O Hf O Hf O O O Ag Ag O O Ag O Ag Ag B O Ag B", "tags": "11101010110010101110000110000110000010011010110111100110111000100001110011112122211211121222111221212222121122212221211121121112211112211221222211111111111111", "positions_angstrom": [[4.271, 10.028, 11.531], [10.298, 1.153, 10.575], [1.335, 6.353, 13.659], [9.895, 1.526, 6.424], [6.288, 2.744, 12.527], [2.95, 8.216, 5.702], [1.271, 7.66, 14.674], [3.954, 6.67, 9.127], [8.986, 2.636, 12.435], [9.963, 1.367, 12.172], [7.539, 0.433, 5.656], [5.524, 9.154, 5.627], [1.219, 7.058, 12.156], [8.316, 4.594, 8.068], [6.789, 8.808, 11.028], [4.426, 3.384, 8.95], [3.618, 2.42, 12.81], [7.22, 4.483, 9.226], [2.128, 2.102, 10.711], [0.412, 2.685, 6.967], [1.203, 8.597, 7.614], [1.874, 0.763, 8.592], [1.94, 2.366, 6.551], [7.244, 5.889, 10.006], [8.095, 6.176, 11.344], [10.326, 4.081, 6.402], [7.068, 9.426, 6.097], [8.041, 10.284, 8.697], [0.317, 2.795, 8.596], [5.969, 8.105, 9.838], [2.367, 1.532, 12.221], [9.375, 7.399, 7.648], [2.1, 6.208, 7.196], [9.219, 7.242, 6.03], [4.06, 9.236, 6.357], [2.875, 1.327, 7.402], [0.923, 1.655, 12.936], [3.12, 4.274, 8.622], [8.546, 5.795, 5.705], [7.661, 3.435, 11.964], [5.644, 9.312, 12.106], [1.636, 7.568, 6.424], [7.742, 7.714, 11.77], [5.764, 4.244, 8.597], [7.599, 3.349, 10.334], [4.906, 2.403, 11.772], [8.265, 1.59, 6.533], [4.465, 8.169, 9.307], [0.515, 6.768, 10.742], [4.58, 3.376, 10.558], [7.631, 9.993, 10.251], [0.289, 7.352, 5.497], [3.415, 0.221, 6.358], [9.655, 5.954, 11.021], [3.651, 9.066, 10.395], [9.588, 9.929, 8.361], [8.669, 6.012, 16.717], [4.904, 0.944, 11.052], [9.343, 0.032, 12.765], [7.849, 1.303, 8.111], [10.303, 8.498, 8.411], [2.657, 5.803, 8.671], [1.476, 5.93, 9.76], [7.112, 9.356, 7.729], [8.732, 4.411, 6.524], [4.313, 8.902, 7.908], [8.168, 8.371, 5.496], [0.987, 1.7, 9.605], [2.941, -0.012, 12.381], [0.082, 8.129, 9.96], [4.19, 2.051, 8.047], [7.878, 3.098, 6.031], [2.803, 6.205, 19.049], [0.466, 3.063, 15.796], [2.905, 4.697, 17.632], [6.3, 5.688, 15.406], [0.733, 3.439, 23.212], [4.18, -0.065, 19.553], [4.235, 3.439, 23.213], [0.734, 8.688, 23.213], [9.486, 1.03, 21.203], [4.297, 4.951, 19.685], [9.623, 3.804, 17.974], [7.734, 8.687, 23.212], [9.483, 9.329, 18.685], [1.306, 3.579, 17.716], [5.933, 4.086, 18.794], [4.236, 8.688, 23.213], [0.916, 7.569, 16.714], [5.985, 9.005, 21.393], [5.983, 1.032, 21.204], [9.486, 9.005, 21.392], [9.291, 0.836, 18.104], [6.287, 0.439, 17.021], [9.723, 4.602, 15.548], [2.484, 7.537, 22.784], [4.231, 6.248, 23.15], [10.173, 9.224, 16.766], [9.486, 2.288, 22.786], [5.932, 6.17, 18.144], [4.235, 4.873, 21.683], [7.737, 3.438, 23.214], [7.737, 6.246, 23.153], [4.236, 0.998, 23.16], [9.454, 5.855, 18.745], [2.484, 3.757, 21.394], [7.854, 3.856, 15.131], [0.124, 7.563, 18.661], [9.486, 3.752, 21.39], [5.985, 2.288, 22.786], [9.486, 7.537, 22.784], [7.788, 4.969, 19.602], [0.735, 6.246, 23.157], [4.236, -0.374, 21.687], [2.479, 6.283, 21.199], [4.733, 2.447, 18.827], [0.736, 0.997, 23.159], [2.665, 7.474, 17.432], [5.913, 0.922, 19.027], [6.993, 7.064, 16.717], [2.487, 1.035, 21.205], [5.766, 8.708, 17.655], [9.328, 2.315, 19.33], [2.485, 2.29, 22.788], [0.804, -0.378, 19.513], [0.56, 5.594, 16.783], [2.338, 0.894, 19.1], [5.986, 3.755, 21.395], [5.986, 6.281, 21.201], [5.96, 7.752, 19.492], [6.215, 3.765, 16.823], [7.298, 2.442, 19.246], [7.552, -0.539, 19.602], [7.736, -0.377, 21.686], [0.734, 4.875, 21.683], [8.089, 7.636, 18.565], [2.681, 5.532, 13.838], [7.735, 0.996, 23.155], [0.736, -0.375, 21.686], [0.931, 2.419, 19.423], [7.737, 4.872, 21.684], [9.488, 6.28, 21.201], [5.985, 7.538, 22.783], [2.486, 9.009, 21.396], [7.699, 5.003, 12.403], [0.875, 5.142, 19.468], [2.461, 3.508, 14.786], [3.893, 5.71, 15.81], [2.218, 1.727, 17.342], [10.463, 5.501, 13.958], [0.203, 0.794, 16.013], [7.017, 8.97, 15.775], [0.296, 9.249, 13.662], [8.198, -0.471, 14.431], [6.332, 9.616, 16.794], [4.108, 7.638, 19.676], [7.974, 1.818, 16.239], [6.753, 4.423, 15.766]]}, "run_times": ["melt and quench of 2 cells with the learned potential PET-MAD, 64 runs (158 atoms): 3,214 to 6,331 s each on 4 vCPUs (AMD EPYC, Intel Xeon).", "r²SCAN relaxation, 126 runs (158 atoms): 135 to 856 s each on 16 vCPUs (AMD EPYC, Intel Xeon).", "HSE06 single point, 4 runs (158 atoms): 378 to 540 s each on 16 vCPUs (AMD EPYC)."]}